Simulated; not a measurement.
{"material": "amorphous In₆₂Zn₂₀Sn₁₈ oxide", "family": "amorphous oxide semiconductors", "design": {"base": "In", "second": "Zn", "second_percent": 20, "third": "Sn", "third_percent": 18, "fourth": null, "fourth_percent": 0}, "nominal_atomic_percent": {"In": 24.9, "O": 59.84, "Sn": 7.23, "Zn": 8.03}, "method": "One cell of this glass, which learned potentials quenched from the melt and DFT then relaxed. One cell's values scatter about the glass's. Springs kept the hot anions from pairing. So fast a quench leaves more disorder than a real glass has, and the composition may really crystallise or unmix. VASP then calculated the cells in r²SCAN+rVV10 at one k-point, without spin. A cell counts as relaxed if no force is over 0.15 eV/Å. A learned potential proposes how the ions follow a strain or a field, and directions in which it slides are pinned. That can leave one cell's modulus a fifth too high. The moduli are Voigt's averages, an upper bound. Neighbours are counted within 1.32 times the cation's usual distance to its three nearest anions, and their means are over the cations. The mean bond length averages each kind of bond's median. The formation energy is from the elements' crystals and molecules, whose runs had their own cutoff and k-meshes, with no correction. The electrons' responses are plain r²SCAN's. The spectrum is of independent electrons on a finer mesh, with the empty bands raised by HSE06's shift. Tauc's line is fitted where α is 30,000 to 200,000 per cm, and no gap is given where it ends well below the cells' lowest transitions. The index is at 633 nm, from ε∞ in a finite field, with that spectrum's dispersion.", "check_against_measurements": {"summary": "Against measurements on dense films and bulk glasses of oxides and oxynitrides, this method's mean error, and its root-mean-square error in a change, were: density 1% low and 5% (45 cases); Young's modulus 18% low and 21% (29 cases); index 1% high and 3% (34 cases); dielectric constant κ 3% low and 37% (76 cases); Tauc gap 13% low and 23% (31 cases, and 1 with no value). Over amorphous materials of all sorts, they were 1% high and 2% for 50 bond lengths, and 1% high and 13% for 53 coordination numbers. No formation energy or thermal conductivity was compared.", "properties": {"density": {"bar": "met", "least_change_taken_as_resolved": "12%"}, "Young's modulus": {"bar": "missed, with an error in a change of 21% (23% among films), against a bar of 11% and 64% for predicting no change", "least_change_taken_as_resolved": "26%"}, "refractive index": {"bar": "missed, with an error in a change of 4.1% among films, against a bar of 3.5% and 19% for predicting no change", "least_change_taken_as_resolved": "7%"}, "dielectric constant κ": {"bar": "missed, with an error in a change of 37% (45% among films), against a bar of 15% and 90% for predicting no change", "least_change_taken_as_resolved": "57%"}, "mean bond length": {"bar": "missed, with an error in a change of 2.7% among films, against a bar of 2% and 22% for predicting no change", "least_change_taken_as_resolved": "4%"}, "mean coordination number": {"bar": "missed, with an error in a change of 13% (15% among films), against a bar of 10% and 69% for predicting no change", "least_change_taken_as_resolved": "17%"}}}, "atoms_in_the_cell": {"In": 24, "O": 58, "Sn": 7, "Zn": 8}, "density_g_per_cm3": 6.805, "youngs_modulus_gpa": 122.402, "mean_coordination": 5.462, "mean_bond_length_angstrom": 2.12, "formation_energy_ev_per_atom": -1.742, "bulk_modulus_gpa": 115.32, "shear_modulus_gpa": 46.256, "failures": [], "structure_from_the_learned_potential": {"cubic_cell_side_angstrom": 10.737, "positions_angstrom": {"In": [[7.072, 1.341, 2.186], [0.836, 1.145, 10.728], [7.515, 7.108, 3.286], [3.48, 6.487, 1.811], [5.251, 6.965, 6.076], [9.348, 7.316, 6.547], [6.526, 5.59, 10.729], [1.913, 9.389, 1.697], [9.424, 3.451, 0.898], [2.319, 6.589, 4.857], [7.732, 9.753, 5.102], [1.607, 4.479, 10.381], [4.76, 9.584, 4.003], [8.781, 9.402, 0.747], [10.414, 4.428, 5.199], [4.618, 4.088, 4.579], [9.698, 3.988, 8.525], [3.941, 4.034, 7.932], [10.618, 6.434, 2.587], [9.214, 1.644, 6.318], [3.078, 9.703, 6.93], [2.288, 1.433, 4.742], [4.461, 3.03, 1.633], [10.196, 1.283, 3.182]], "O": [[1.199, 7.922, 3.277], [5.383, 3.881, 10.729], [5.944, 3.131, 3.117], [4.072, 0.314, 5.372], [2.686, 0.427, 0.642], [5.995, 4.52, 8.281], [3.935, 8.826, 2.295], [5.659, 2.893, 6.085], [1.145, 5.173, 3.844], [1.44, 0.216, 6.319], [3.733, 5.363, 6.194], [5.225, 9.89, 7.406], [5.269, 1.618, 8.691], [2.54, 2.898, 9.24], [8.793, 5.386, 7.18], [2.756, 0.233, 8.657], [7.838, 10.033, 9.65], [4.898, 9.334, 10.042], [6.421, 5.38, 5.232], [2.89, 4.473, 1.308], [9.578, 0.174, 4.932], [2.979, 2.578, 6.588], [6.429, 0.128, 3.85], [7.167, 8.646, 1.878], [7.462, 7.321, 9.779], [2.17, 8.33, 8.342], [7.973, 2.06, 0.043], [9.096, 5.68, 3.849], [8.846, 0.161, 2.088], [10.051, 8.018, 8.482], [8.501, 3.383, 5.345], [3.526, 8.246, 5.474], [1.282, 10.665, 3.369], [0.567, 6.384, 6.18], [0.237, 9.854, 0.287], [0.509, 2.604, 4.428], [7.524, 8.298, 6.879], [0.155, 4.959, 1.191], [0.065, 2.962, 7.033], [9.674, 7.505, 0.98], [0.0, 2.973, 9.999], [8.138, 2.649, 8.03], [5.116, 7.392, 8.159], [0.524, 2.271, 1.68], [4.9, 6.881, 0.318], [7.458, 0.471, 6.637], [8.645, 2.765, 2.684], [3.256, 2.815, 3.471], [0.21, 5.604, 9.165], [9.229, 8.281, 4.629], [2.318, 7.608, 0.432], [2.895, 5.673, 9.001], [10.683, 0.617, 8.72], [5.263, 1.153, 0.959], [6.215, 8.156, 4.577], [4.015, 5.981, 3.672], [8.526, 4.891, 10.202], [7.017, 5.566, 2.039]], "Sn": [[7.177, 4.18, 6.692], [9.414, 6.72, 9.92], [6.595, 8.809, 8.588], [4.204, 0.536, 10.058], [1.581, 1.72, 7.769], [3.636, 7.515, 9.567], [5.527, 1.022, 6.711]], "Zn": [[0.13, 9.381, 4.319], [1.367, 6.551, 7.921], [8.663, 1.001, 9.275], [6.557, 2.829, 9.614], [5.498, 8.712, 1.08], [0.537, 9.431, 9.067], [7.597, 4.223, 3.433], [1.552, 3.64, 2.697]]}}, "structure_relaxed_by_dft": {"cubic_cell_side_angstrom": 10.712, "positions_angstrom": {"In": [[7.057, 1.347, 2.184], [0.837, 1.16, 10.699], [7.511, 7.097, 3.289], [3.443, 6.479, 1.813], [5.236, 6.938, 6.061], [9.332, 7.301, 6.52], [6.513, 5.585, 10.704], [1.898, 9.371, 1.685], [9.39, 3.464, 0.912], [2.313, 6.574, 4.842], [7.709, 9.743, 5.079], [1.606, 4.478, 10.357], [4.741, 9.56, 3.987], [8.752, 9.39, 0.746], [10.395, 4.406, 5.195], [4.601, 4.07, 4.562], [9.674, 3.989, 8.51], [3.95, 4.017, 7.927], [10.589, 6.416, 2.594], [9.217, 1.614, 6.347], [3.07, 9.667, 6.916], [2.288, 1.411, 4.724], [4.441, 3.017, 1.614], [10.169, 1.28, 3.188]], "O": [[1.209, 7.9, 3.271], [5.364, 3.88, 10.696], [5.928, 3.135, 3.09], [4.058, 0.31, 5.361], [2.678, 0.434, 0.638], [5.995, 4.524, 8.255], [3.909, 8.802, 2.286], [5.648, 2.893, 6.062], [1.155, 5.154, 3.829], [1.428, 0.199, 6.299], [3.721, 5.341, 6.183], [5.21, 9.87, 7.399], [5.237, 1.641, 8.66], [2.534, 2.879, 9.234], [8.781, 5.373, 7.149], [2.74, 0.227, 8.635], [7.794, 10.03, 9.64], [4.866, 9.31, 10.016], [6.42, 5.364, 5.207], [2.878, 4.463, 1.304], [9.57, 0.158, 4.945], [2.993, 2.561, 6.574], [6.396, 0.145, 3.843], [7.146, 8.619, 1.875], [7.451, 7.316, 9.757], [2.166, 8.308, 8.326], [7.952, 2.055, 0.075], [9.092, 5.659, 3.887], [8.812, 0.131, 2.137], [10.013, 8.011, 8.458], [8.494, 3.336, 5.35], [3.513, 8.217, 5.46], [1.286, 10.642, 3.347], [0.569, 6.373, 6.157], [0.221, 9.852, 0.274], [0.523, 2.587, 4.432], [7.526, 8.296, 6.856], [0.139, 4.976, 1.167], [0.084, 2.98, 7.022], [9.662, 7.506, 0.991], [10.703, 2.971, 9.98], [8.116, 2.638, 8.032], [5.112, 7.368, 8.138], [0.512, 2.275, 1.679], [4.88, 6.858, 0.332], [7.433, 0.478, 6.62], [8.635, 2.76, 2.701], [3.256, 2.785, 3.45], [0.219, 5.604, 9.138], [9.195, 8.251, 4.586], [2.287, 7.59, 0.42], [2.904, 5.652, 8.982], [10.633, 0.626, 8.665], [5.258, 1.147, 0.946], [6.193, 8.136, 4.569], [4.017, 5.964, 3.66], [8.503, 4.884, 10.168], [7.084, 5.561, 2.012]], "Sn": [[7.171, 4.163, 6.669], [9.404, 6.713, 9.909], [6.585, 8.789, 8.561], [4.194, 0.538, 10.028], [1.582, 1.717, 7.745], [3.633, 7.496, 9.546], [5.508, 1.025, 6.691]], "Zn": [[0.127, 9.359, 4.302], [1.388, 6.519, 7.886], [8.648, 1.007, 9.272], [6.556, 2.826, 9.59], [5.481, 8.697, 1.08], [0.533, 9.415, 9.027], [7.582, 4.217, 3.452], [1.554, 3.616, 2.695]]}}, "run_times": ["melt and quench on the learned potential PET-MAD-S 1.6 (with VASP's single points, to correct its pressure), 6 runs (97 to 102 atoms): 3,241 to 4,024 s each on 16 vCPUs (AMD EPYC).", "r²SCAN+rVV10 relaxation in VASP, 6 runs (97 to 102 atoms): 678 to 7,650 s each on 16 vCPUs (AMD EPYC, Intel Xeon).", "r²SCAN response to a field in VASP, 4 runs (97 to 102 atoms): 2,703 to 4,176 s each on 16 vCPUs (AMD EPYC).", "r²SCAN+rVV10 force constants in VASP, 4 runs (97 to 102 atoms): 1,241 to 2,198 s each on 16 vCPUs (AMD EPYC).", "r²SCAN+rVV10 elastic constants in VASP, 6 runs (97 to 102 atoms): 2,445 to 3,992 s each on 16 vCPUs (AMD EPYC, Intel Xeon).", "HSE06 levels in VASP, 4 runs (97 to 102 atoms): 247 to 386 s each on 16 vCPUs (AMD EPYC, Intel Xeon).", "r²SCAN optical spectrum in VASP, 4 runs (97 to 102 atoms): 1,066 to 2,488 s each on 16 vCPUs (AMD EPYC, Intel Xeon)."]}